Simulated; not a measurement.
{"step": "SiO* → O* + Si*", "face": "W(110)", "about": "Part of a network of reactions for the thermal atomic layer deposition of W on itself. The slab was cut from the crystal at rev-vdW-DF2's lattice (a = 3.172 Å), and is 6.7 Å thick, with its lowest 50% of atoms held. In rev-vdW-DF2's tests of this slab with Cl, CO and an adatom, a finer k-mesh than the energies' moved an energy of adsorption by up to 0.04 eV (2.1%), a wider cell (where the site was the same) by 0.010 eV (0.5%), and more held layers by 0.02 eV (0.8%), where the percentages are of those energies' mean size.", "method": "Plane-wave PAW DFT in our DFT code. rev-vdW-DF2 made the structures and vibrations, from starts that learned potentials proposed, and r²SCAN+rVV10, optB88-vdW and RPBE are single points on those structures. optB88-vdW is close kin to rev-vdW-DF2, so their agreement shows little, and RPBE has no dispersion, so it binds large fragments too weakly. A star marks what is adsorbed. Each fragment is alone in its cell on a clean face, where a film that grows is crowded and rough. Energies are electronic, with no zero-point energy unless they say so. The slab is W64, with its lowest 32 atoms held, in a cell of 1.14 nm² by 22.5 Å, with a dipole correction. Its k-mesh is 3×3 for structures and 3×3 for energies, which are extrapolated from a Gaussian smearing of 0.2 eV. Each energy had a search for lower electronic states. rev-vdW-DF2's also tested for a magnet, and the other methods have spin only where it found one. Wavenumbers are with the slab held still, so by the reduced mass the stretch of a bond to one of its atoms is too low, by up to about half where that atom is much the lighter. Reactants and products are each at their lowest found, and apart, from runs that aren't among those timed here. Free molecules and solids were relaxed in rev-vdW-DF2 too, in cells and meshes of their own, and each method has one cutoff for them and the slab. Atoms count as bonded within 1.22 times the sum of their covalent radii plus 0.1 Å, and hollows of different stacking aren't told apart.", "search": "The learned potential PET-MAD began 18 scans and 40 guesses with the bonds half made, and refined the lowest, which it also tried at 24 other places. Another learned potential climbed from 32 copies of the lowest tops. DFT tried 2 of the lowest paths, and a lower one may exist. Moves between sites and conformers are taken to be faster than the step. One calculator jumped between all these structures, which is the likely cause of any warning on its trajectory's energy.", "known_errors": ["Against 15 barriers of small molecules on Ru, Rh, Ir and NiAl, derived from measurements (three are those of functionals that match molecular beams, one of them RPBE), the mean absolute error was 0.41 eV (46% of the mean size) in rev-vdW-DF2, 0.50 (55%) in r²SCAN+rVV10, 0.35 (39%) in optB88-vdW and 0.16 (18%) in RPBE. On average rev-vdW-DF2 put the 7 from the gas 0.56 eV (77%) too low, the 5 splittings on the surface 0.29 eV (31%) too low and the 3 recombinations 0.28 eV (22%) too high. In rev-vdW-DF2, 29 differences between them of over 0.2 eV (0.87 on average) were 58% off, and 86% had the right sign. So rev-vdW-DF2 missed our pass mark (0.2 eV and 25%, with differences under 50% off and 85% right in sign). RPBE met it. Trends between faces are barely tested. No measured case had a halogen, a precursor or a large ligand, or was on Mo or a silicide.", "No measured case had B, Si, P, a bare cluster or a C–C scission, and the error in an energy of formation grows with each atom.", "A random 162 steps were searched again on PET-MAD alone, about three times as hard and from another seed. In rev-vdW-DF2 its top was over 0.1 eV lower (about 14% of a typical barrier) in 24, and that much higher in 11. Only 10 of the lower ones were converged saddles that lead to the products, and those were at most 0.5 eV lower.", "As a test of the program alone, VASP made r²SCAN+rVV10 single points on the same structures for 1099 steps of smaller fragments without spin. Its barriers differed from our DFT code's by a mean 0.004 eV (0.6% of their mean size), and by at most 0.03."], "outcome": "The top is a saddle that was converged on DFT's forces, with a negative curvature along its mode. DFT relaxations from its two sides gave the structures before and after it. Those could stop at 0.05 eV/Å, so either may be a shelf and no true minimum.", "top_above_the_reactants_eV": {"rev-vdW-DF2": 0.11, "r²SCAN+rVV10": 0.09, "optB88-vdW": 0.13, "RPBE": 0.13, "range": "0.04 eV, 35% of their mean size (0.04 eV without RPBE)"}, "top_above_the_free_molecule_eV": {"rev-vdW-DF2": -3.31, "r²SCAN+rVV10": -3.84, "optB88-vdW": -3.17, "RPBE": -2.65, "range": "1.19 eV, 37% of their mean size (0.67 eV without RPBE)", "signs": "agree"}, "reaction_energy_eV": {"rev-vdW-DF2": -1.05, "r²SCAN+rVV10": -1.26, "optB88-vdW": -1.01, "RPBE": -1.05, "range": "0.25 eV, 23% of their mean size (0.25 eV without RPBE)", "signs": "agree"}, "rates": {"about": "By transition-state theory, at kT/h over the highest in free energy of the top and the two sides, with no tunnelling, diffusion or count of equivalent paths. Where two fragments meet, a constant is per site, and is to be multiplied by both coverages. The adsorbate's atoms vibrate harmonically on a rigid slab, with imaginary modes and those under 50 cm⁻¹ raised to that, which understates the entropy of what is loosely bound.", "°C": [200, 300, 400], "forward": {"rev-vdW-DF2_zero_point_change_to_the_top_eV": -0.03, "rev-vdW-DF2_prefactor_over_the_top_at_300_°C_per_s": "7.1e+12", "log10_rate_constant_per_s": {"rev-vdW-DF2": [12.0, 12.1, 12.3], "r²SCAN+rVV10": [12.1, 12.3, 12.4], "optB88-vdW": [11.7, 12.0, 12.1], "RPBE": [11.7, 11.9, 12.1], "range": [0.4, 0.4, 0.3], "range_without_RPBE": [0.4, 0.3, 0.3]}}, "backward": {"rev-vdW-DF2_zero_point_change_to_the_top_eV": -0.03, "rev-vdW-DF2_prefactor_over_the_top_at_300_°C_per_s": "1.2e+13", "log10_rate_constant_per_s": {"rev-vdW-DF2": [1.1, 3.2, 4.7], "r²SCAN+rVV10": [-1.0, 1.5, 3.3], "optB88-vdW": [1.3, 3.4, 4.8], "RPBE": [0.8, 3.0, 4.5], "range": [2.3, 1.9, 1.5], "range_without_RPBE": [2.3, 1.9, 1.5]}}, "from_the_gas": {"about": "Of an ideal gas that is trapped at every collision, and then either leaves or takes this step, on 15 sites a nm².", "collisions_per_site_and_s_at_10_Pa": [12000.0, 11000.0, 10000.0], "log10_chance_per_collision": {"rev-vdW-DF2": [0.0, 0.0, 0.0], "r²SCAN+rVV10": [0.0, 0.0, 0.0], "optB88-vdW": [0.0, 0.0, 0.0], "RPBE": [0.0, 0.0, 0.0], "range": [0.0, 0.0, 0.0], "range_without_RPBE": [0.0, 0.0, 0.0]}}}, "in_rev-vdW-DF2": {"apart": {"SiO*": "O to 2 W; Si to 4 W", "O*": "O to 3 W", "Si*": "Si to 4 W"}, "along_the_path": {"before": {"eV_against_the_top_on_the_structures_mesh": -0.11, "parting_O1–Si2_Å": 1.77, "bonded": "O to 2 W; Si to 4 W"}, "top": {"eV_against_the_top_on_the_structures_mesh": 0.0, "parting_O1–Si2_Å": 1.97, "bonded": "O to 3 W; Si to 4 W"}, "after": {"eV_against_the_top_on_the_structures_mesh": -0.41, "parting_O1–Si2_Å": 3.01, "bonded": "O to 3 W; Si to 3 W"}}, "at_the_top": {"bonds_to_the_slab_Å": {"O1–W(s)": [2.12, 2.12, 2.36], "Si2–W(s)": [2.55, 2.58, 2.86, 2.99]}, "own_bonds_Å": {"O1–Si2": 1.97}, "bader_charge_e": -0.97, "bader_charges_e": {"O1": -1.26, "Si2": 0.29}, "work_function_eV": {"clean": 5.02, "with_it": 5.01}, "d_band_centre_of_the_bonded_atoms_when_clean_eV": 0.0, "largest_move_of_a_slab_atom_Å": 0.12, "wavenumbers_cm-1": "91i 121 215 264 310 460", "structure_Å": "O1 0.00 0.00 1.41; Si2 -1.87 -0.36 1.95; W(s) -0.13 -1.63 0.07; W(s) -1.08 1.09 -0.05; W(s) 1.69 0.94 0.06; W(s) -2.89 -1.66 0.02; W(s) -3.77 0.97 0.06"}}, "notes": ["No barrier was sought between the gas and its adsorbed state."], "run_times": ["a search for a fragment's poses with the learned potential PET-MAD (66 atoms): 94 s on 16 vCPUs (Intel Xeon).", "a search for a step's saddles with the learned potential PET-MAD (66 atoms): 180 s on 16 vCPUs (AMD EPYC).", "rev-vdW-DF2 search for a saddle and its ends in our DFT code, with the learned potential PET-MAD choosing the steps (66 atoms): 973 s on 16 vCPUs (AMD EPYC).", "rev-vdW-DF2 relaxation of a slab in our DFT code (64 atoms): 78 s on 16 vCPUs (Intel Xeon).", "rev-vdW-DF2 single point on a slab in our DFT code, with a search for lower electronic states, 3 runs (64 to 66 atoms): 35 to 520 s each on 16 vCPUs (AMD EPYC, Intel Xeon).", "r²SCAN+rVV10 single point on a slab in our DFT code, with a search for lower electronic states, 2 runs (64 to 66 atoms): 145 to 196 s each on 16 vCPUs (AMD EPYC, Intel Xeon).", "optB88-vdW single point on a slab in our DFT code, with a search for lower electronic states, 2 runs (64 to 66 atoms): 60 to 75 s each on 16 vCPUs (AMD EPYC, Intel Xeon).", "RPBE single point on a slab in our DFT code, with a search for lower electronic states, 2 runs (64 to 66 atoms): 36 to 39 s each on 16 vCPUs (AMD EPYC).", "searches for saddles and their ends with a learned potential, and not DFT (66 atoms): 15 s on one shared H100.", "rev-vdW-DF2 force constants of an adsorbate by finite differences in our DFT code (66 atoms): 848 s on 16 vCPUs (Intel Xeon)."]}